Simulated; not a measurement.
{"formula": "La3HfSe6", "space_group": "Pnnm", "property": "electric field gradients and quadrupole couplings", "method": {"name": "r²SCAN+rVV10", "program": "dft", "known_error": "In our tests on 74 crystals, 83 quadrupole couplings of various elements lay typically 10% from the measured ones, and within 25% four times in five, though small ones can be far off."}, "notes": ["The gradients are for atoms at rest. Vzz is the tensor's principal value of largest size. A coupling is the size of eQVzz/h, for the isotope's tabulated quadrupole moment Q (Stone, IAEA, INDC(NDS)-0833, 2021). A site's number counts its element's sites in the structure's order.", "Spin–orbit coupling is left out, which can move the gradients at and beside Hf. In our tests it moved some heavy elements' by next to nothing, and Bi's in Bi₂Se₃ by over half."], "caution": "Some of these results are doubtful; see the notes after them.", "structure": {"cell": {"a": 14.58, "b": 17.594, "c": 4.075}, "sites": [["La", "4g", 0.2413, 0.1007, 0], ["La", "4g", 0.3191, 0.8484, 0], ["La", "4g", 0.4498, 0.284, 0], ["Hf", "2a", 0, 0, 0], ["Hf", "2c", 0, 0.5, 0], ["Se", "4g", 0.1001, 0.2439, 0], ["Se", "4g", 0.126, 0.8976, 0], ["Se", "4g", 0.1814, 0.4801, 0], ["Se", "4g", 0.1855, 0.7117, 0], ["Se", "4g", 0.4139, 0.5745, 0], ["Se", "4g", 0.4778, 0.1008, 0]], "relaxed_in": "r²SCAN+rVV10", "starting_structure": "a guess, made by putting other elements into another crystal's structure, and relaxing or resizing it with learned potentials"}, "values": {"sites": {"La1": {"Vzz_1e21_V_per_m2": -6.1, "asymmetry": 0.62, "Vzz_axis": "along c", "isotope": "139La", "quadrupole_coupling_size_MHz": 30.4, "highest_NQR_line_MHz": 6.25}, "La2": {"Vzz_1e21_V_per_m2": -8.37, "asymmetry": 0.62, "Vzz_axis": "at 33° to its shortest bond (to Se)", "isotope": "139La", "quadrupole_coupling_size_MHz": 41.7, "highest_NQR_line_MHz": 8.57}, "La3": {"Vzz_1e21_V_per_m2": -4.08, "asymmetry": 0.78, "Vzz_axis": "along c", "isotope": "139La", "quadrupole_coupling_size_MHz": 20.3, "highest_NQR_line_MHz": 4.07}, "Hf1": {"Vzz_1e21_V_per_m2": -16.7, "asymmetry": 0.1, "isotope": "177Hf", "quadrupole_coupling_size_MHz": 1365, "highest_NQR_line_MHz": 292}, "Hf2": {"Vzz_1e21_V_per_m2": -5.01, "asymmetry": 0.27, "isotope": "177Hf", "quadrupole_coupling_size_MHz": 408, "highest_NQR_line_MHz": 86.8}, "Se1": {"Vzz_1e21_V_per_m2": -1.64, "asymmetry": 0.75}, "Se2": {"Vzz_1e21_V_per_m2": 3.56, "asymmetry": 0.94}, "Se3": {"Vzz_1e21_V_per_m2": 3.61, "asymmetry": 0.57}, "Se4": {"Vzz_1e21_V_per_m2": -3.92, "asymmetry": 0.56}, "Se5": {"Vzz_1e21_V_per_m2": -6.16, "asymmetry": 0.79}, "Se6": {"Vzz_1e21_V_per_m2": -1.31, "asymmetry": 0.55}}}, "ground_state": {"method": "r²SCAN+rVV10", "program": "dft", "energy_above_hull_meV_per_atom": 0, "magnetic_order": "none"}, "notes_on_the_results": {"notes": ["At Hf1, Hf2, Se1, Se2, Se3, Se4, Se5 and Se6, a coarser mesh of k-points may change the gradient by up to a quarter, or by 0.04 × 10²¹ V/m² where it is small.", "Where the asymmetry is near 1, Vzz's sign and axis say little.", "The remaining notes are on the crystal's structure and ground state.", "The ground state's Fermi level lies about 1.2 eV above a gap of about 0.4 eV, with 4 electrons between them for every 40 atoms."]}, "run_times": {"this_property": ["r²SCAN+rVV10 single point with electric field gradients, 2 runs (40 atoms): 61 s (108 k-points) and 2.0 min (60 k-points) on 16 vCPUs."]}}